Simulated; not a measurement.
{"formula": "K2Li2CeSe4", "space_group": "C2/m", "property": "effective masses", "method": {"name": "r²SCAN+rVV10 without spin–orbit coupling or phonons, as the bare bands' conductivity masses, averaged over each edge's carriers at 300 K", "program": "The DFT code and BoltzTraP2 26.3.1"}, "notes": ["A carrier's mass is the harmonic mean over directions.", "The distance to the next band is the least at one k-point, among the states within 0.1 eV of the edge.", "A density-of-states mass gives the effective density of states at 300 K, and can lie under the conductivity mass where a band isn't parabolic.", "Values are capped at 50 mₑ. A heavier mass is only rough, and the interpolation's noise can make it far too light.", "Coordinates of k are in the reciprocal axes of the conventional cell.", "The remaining notes are on the crystal's structure and ground state.", "r²SCAN leaves the 4f electron of trivalent Ce at the Fermi level, which can make an insulator a metal. A partly filled 4f shell has several states in r²SCAN, and a calculation can end in one that is up to 0.1 eV per atom above the lowest."], "caution": "Some of these results are doubtful; see the notes after them.", "values": {"electron_mass_mₑ": "over 50", "electron_masses_by_direction_mₑ": {"along b": 24, "at 4° from c": "over 50", "at 4° from the normal to the bc plane": "over 50"}, "electron_density_of_states_mass_mₑ": 30, "effective_density_of_conduction_states_at_300_K_per_cm3": 4.1e+21, "conduction_bottom_at": "Γ", "distance_to_the_next_conduction_band_eV": 0.0, "hole_mass_mₑ": 2.3, "hole_masses_by_direction_mₑ": {"along [10−1]": 1.6, "along b": 2.5, "at 21° from the normal to the ab plane": 3.5}, "hole_density_of_states_mass_mₑ": 3.1, "effective_density_of_valence_states_at_300_K_per_cm3": 1.4e+20, "valence_top_at": "zone-boundary point k = (1, 0, 0)", "distance_to_the_next_valence_band_eV": 0.03}, "structure": {"cell": {"a": 15.309, "b": 4.251, "c": 7.674, "beta": 110.43}, "sites": [["K", "4i", 0.1379, 0, 0.5627], ["Li", "4i", 0.3174, 0, 0.0097], ["Ce", "2a", 0, 0, 0], ["Se", "4i", 0.1977, 0, 0.1778], ["Se", "4i", 0.4839, 0, 0.2391]], "relaxed_in": "r²SCAN+rVV10", "starting_structure": "a calculated one from the Alexandria database"}, "ground_state": {"method": "r²SCAN+rVV10", "program": "dft", "energy_above_hull_meV_per_atom": 1, "magnetic_order": "none"}, "notes_on_the_results": {"notes": ["The conduction band comes within 0.02 eV of its bottom at the zone-boundary point k = (1, 0, 0) too.", "Electrons, whose edge lies at Γ: 23.8 mₑ along b, 630 at 4° from c and 2700 at 4° from the normal to the bc plane, with a harmonic mean of 68. Their band comes within 0.02 eV of that edge at the zone-boundary point k = (1, 0, 0), where the gap counts as direct. Their density-of-states mass, with all bands and valleys, is 29.9 mₑ. At the edge's own wavevector, the next band lies 0.13 eV higher. Among the states within 0.1 eV of the edge, that vertical distance falls to zero.", "HSE06 puts the conduction bottom at zone-boundary point k = (0.5, 0.5, −0.5), so the electrons' masses may differ from these.", "With spin–orbit coupling the conduction bottom is at the zone-boundary point k = (0.5, 0.5, 0), so the electrons' masses may differ from these.", "The conduction band may be cerium's 4f, which r²SCAN misplaces.", "The remaining notes are on the crystal's structure and ground state.", "At its size, the gap in r²SCAN+rVV10 is typically 20 to 40% too narrow, by our tests, and can be under half the real one.", "Its Ce comes out tetravalent, with no moment, which is doubtful in a compound without N, O, F or Cl: in our tests Ce was trivalent in all 30 such compounds that had a gap and a measured structure, though most of their formulas ask for that. So the real crystal, if it exists, may have moments on Ce, and then a narrower gap or none, whatever the method's usual error."], "on_the_method": {"known_error": "We have no test on bands as narrow as its electrons', whose masses depend strongly on the functional, and whose real carriers often hop as small polarons."}}, "run_times": {"this_property": ["r²SCAN+rVV10 single point with band energies, 5 runs (9 atoms, 48 k-points): from 7 s (bands at 72 k-points) to 13 s (bands at 320 k-points) on 16 vCPUs, summing to 49 s.", "BoltzTraP2, band interpolation and Boltzmann transport (9 atoms, 11 bands, 592 irreducible k-points): 10 s on 4 vCPUs (Intel Xeon).", "Together these used 14 vCPU-minutes."]}}